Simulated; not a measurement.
{"formula": "ZnGeN2", "space_group": "Pna2_1", "property": "the gap in a hybrid that is tuned to an exact condition in this crystal", "method": {"name": "an optimally tuned hybrid, starting from the crystal as relaxed in r²SCAN", "program": "Our DFT code; Quantum ESPRESSO 7.5 and the patched development version 8.0dev_s227 for the tuning; Wannier90 4.0.3", "run_in": "an optimally tuned hybrid with spin–orbit coupling", "in_general": "It is a PBE-based variant of Wing et al.'s hybrid (arXiv:2012.03278). Exact exchange has a share 1/ε∞ at long range. At short range it is tuned until removing an electron from a valence Wannier function costs its level's depth. Elements beyond Ni bring spin–orbit coupling. On 16 simple solids' measured cells, ours missed measured gaps by 0.13 eV on average, 0.4 at worst, allowing for omitted zero-point motion. Quantum ESPRESSO gives the energies, Wannier90 the function, pydefect the images' term and our DFT code the bands. Our own scripts find the share and the function's level and spread, and take spin–orbit coupling and off-mesh edges from a simpler hybrid.", "caveats": ["With r²SCAN's permittivity in place of a hybrid's, this version's gaps lay 0.1 eV under the published method's on average in 16 solids, and 0.3 eV under at most."]}, "notes": ["The crystal as relaxed in r²SCAN was calculated, with no atom moved, in a hybrid based on PBE whose share of exact exchange changes smoothly with the distance between electrons, from one value to another, and is half-way at 1.3 Å. That distance, set by a range parameter of 0.2 per bohr, is held fixed. Quantum ESPRESSO and Wannier90 tuned the share, and our DFT code gave the bands."], "structure": {"cell": {"a": 5.447, "b": 6.425, "c": 5.188}, "sites": [["Zn", "4a", 0.0837, 0.1246, 0], ["Ge", "4a", 0.0767, 0.6254, 0.0008], ["N", "4a", 0.0661, 0.61, 0.3595], ["N", "4a", 0.0979, 0.1403, 0.3929]], "relaxed_in": "r²SCAN", "starting_structure": "a measured one from the Crystallography Open Database"}, "values": {"band_gap_by_the_optimally_tuned_hybrid_in_eV": 3.54, "excess_of_the_least_direct_gap_over_the_band_gap_by_the_optimally_tuned_hybrid_in_eV": 0, "tuned_share_of_exact_exchange_at_short_range_in_%": 22.3, "spread_of_the_Wannier_function_that_it's_tuned_on_in_Å²": 1.45}, "notes_on_the_results": {"notes": ["At long range the share is 18.1%, the inverse of the electronic permittivity, which by perturbation theory in r²SCAN is 5.52, the mean of the principal values 5.46, 5.49 and 5.60.", "The share at short range was tuned on a Wannier function of the topmost isolated valence bands (11 per formula unit). Of the functions nearest to N, which make up 91% of the levels near the valence top, it had the highest mean level in a first trial. Its centre is at N, and its spread is 1.45 Å².", "In exact theory, taking an electron out of the highest filled level costs just that level's depth. A solid's bands are too spread out to show whether a hybrid obeys this, so it is asked of the function. In a cell of 64 atoms, with 0.42 eV added for the hole's periodic images, taking the electron out cost 0.01 eV more than the depth at a share of 22%, and 0.15 eV less than the depth at a share of 27%. A straight line through those gives the tuned share, 22.3%. An error of a tenth in the images' term would move that by 1.3 points.", "Band gap in the tuned hybrid, with spin–orbit coupling: 3.54 eV, direct, at Γ. Without the coupling the band gap is the same."]}, "run_times": {"this_calculation": ["Our DFT code, r²SCAN DFPT permittivity and Born charges with their ground state (16 atoms, 96 k-points, further k-points of its own for the field's response): 51 s on 16 vCPUs (Intel Xeon).", "pydefect, image-charge correction: 2 s on 4 vCPUs (AMD EPYC).", "Our DFT code, PBE-based global hybrid single point with band energies (16 atoms, 54 k-points, bands at 3 k-points): 2.0 min on 16 vCPUs (Intel Xeon).", "Our DFT code, range-separated hybrid single point (16 atoms, 54 k-points): 25 s on 16 vCPUs (AMD EPYC).", "Our DFT code, r²SCAN+SOC single point with band energies (16 atoms, 36 k-points, with a search for the band edges over many further k-points): 21 s on 16 vCPUs (AMD EPYC).", "Our DFT code, PBE-based global hybrid+SOC single point (16 atoms, 54 k-points): 10 min on 16 vCPUs (Intel Xeon)."]}}